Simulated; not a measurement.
{"formula": "RuHCl5", "space_group": "C2/c", "property": "orbital make-up of the electronic states", "method": {"name": "r²SCAN+rVV10, with Löwdin's projections of the states", "program": "our DFT code", "known_error": "In our tests on 61 crystals, our DFT code and VASP agreed within 0.05 eV on a centre and 1 point on a share nine times in ten, but another choice of orbitals often changes a share by 10 to 60% of itself, and typically moves a centre by 0.1 eV, or by 0.3 for an early metal's d and 0.7 for a metal's p."}, "notes": ["Our DFT code projects the states on free atoms' orbitals, made orthogonal by Löwdin's method, and our own script averages over energy, so counts and shares are approximate.", "A shell's centre is the mean energy of the middle 80% of its filled states, over all its element's atoms, and its marks are the means around their 10% and 90% points. Its count includes its share of the bonds, so a formally empty shell has one too.", "Energies are from the valence-band top, and states are counted down to −12 eV, or −17 for Cl 3p. A shell may have gaps between its marks, so its centre is a mean and needn't be a level. Weight in a distant band can pull a mark far out, and the centre too.", "The shares of the highest filled and the lowest empty state are means over any states that are degenerate with them. Those within 0.3 eV can differ, since a flatter band nearby can outweigh that state.", "The rest of the states lies in shells that aren't named, such as most elements' outer s, or in no orbital, as between the atoms. Most metals' empty p shells aren't projected on, so their neighbours' counts and shares take in part of that weight.", "The remaining notes are on the crystal's structure and ground state.", "Without a U, the gap in r²SCAN+rVV10 of a compound with moments on an open d shell can be several times too narrow.", "r²SCAN+rVV10 can choose the wrong magnetic order, or give one to a crystal that really has none."], "caution": "The crystal's structure or ground state is in some doubt; see the notes after the results.", "structure": {"cell": {"a": 11.66, "b": 6.439, "c": 8.46, "beta": 112.28}, "sites": [["Ru", "4a", 0, 0, 0], ["H", "4e", 0, 0.3237, 0.25], ["Cl", "4e", 0, 0.8284, 0.25], ["Cl", "8f", 0.0849, 0.3127, 0.4419], ["Cl", "8f", 0.1934, 0.1184, 0.1413]], "relaxed_in": "r²SCAN+rVV10", "starting_structure": "a calculated one from the Alexandria database"}, "values": {"filled_shells": {"Ru 4d": {"electrons_per_atom": 6.4, "centre_eV": -2.99, "lower_mark_eV": -5.1, "upper_mark_eV": -0.4}, "H 1s": {"electrons_per_atom": 0.5, "centre_eV": -6.31, "lower_mark_eV": -6.6, "upper_mark_eV": -4.1}, "Cl 3p": {"electrons_per_atom": 5.3, "centre_eV": -2.71, "lower_mark_eV": -5.2, "upper_mark_eV": -0.9}}, "shares_within_0.3_eV_of_the_valence_band_top_percent": {"Ru 4d": 57, "Cl 3p": 42, "the rest": 1}, "shares_within_0.3_eV_of_the_conduction_band_bottom_percent": {"Ru 4d": 61, "Cl 3p": 38, "the rest": 1}, "shares_of_the_highest_filled_state_percent": {"Ru 4d": 56, "Cl 3p": 43, "the rest": 1}, "shares_of_the_lowest_empty_state_percent": {"Ru 4d": 56, "Cl 3p": 42, "the rest": 1}}, "ground_state": {"method": "r²SCAN+rVV10", "program": "our DFT code", "energy_above_hull_meV_per_atom": 30, "magnetic_order": "antiferromagnetic"}, "notes_on_the_results": {"notes": ["The remaining notes are on the crystal's structure and ground state.", "The ground state leaves out spin–orbit coupling, which is strong on Ru, and can change or remove the moments, and with them the order and any gap."]}, "run_times": {"this_property": ["Our DFT code, r²SCAN+rVV10 single point with density of states (28 atoms, 60 k-points, 378-point k-mesh for the density of states, spin-polarised): 2.0 min on 16 vCPUs (Intel Xeon)."]}}